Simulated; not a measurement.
{"formula": "BaMgSi", "space_group": "Pnma", "property": "elastic stiffness", "method": {"name": "r²SCAN, from the stresses under strains of about 1% with the atoms relaxed, at 0 K", "program": "our DFT code", "known_error": "In our tests of r²SCAN on semiconductors and insulators without moments, the bulk modulus was typically 6% from the measured one (167 crystals), and the shear modulus 4%, mostly too high (57)."}, "notes": ["The constants are the independent ones, in Voigt's notation, with x along a and y in the plane of a and b.", "The first three moduli are a polycrystal's, as Hill's means of Reuss's and Voigt's bounds, and they give the sound speeds and the Debye temperature. The hydrostatic bulk modulus is a single crystal's, in the limit of zero pressure. The minimum conductivity is Cahill's estimate of what vibrations alone would carry in the same solid fully disordered, at high temperature, and isn't the crystal's.", "An elastically stable crystal can still have unstable vibrations."], "caution": "Some of these results are doubtful; see the notes after them.", "structure": {"cell": {"a": 8.227, "b": 4.787, "c": 8.505}, "sites": [["Ba", "4c", 0.0125, 0.25, 0.18], ["Mg", "4c", 0.1411, 0.25, 0.5672], ["Si", "4c", 0.2989, 0.25, 0.8928]], "relaxed_in": "r²SCAN", "starting_structure": "a calculated one from the Open Quantum Materials Database"}, "values": {"bulk_modulus_GPa": 34.4, "shear_modulus_GPa": 22.3, "young_modulus_GPa": 55.0, "poisson_ratio": 0.23, "elastically_stable": true, "elastic_constants_GPa": {"C11": 94.5, "C12": 18.6, "C13": 24.0, "C22": 80.1, "C23": 33.0, "C33": 29.8, "C44": 39.1, "C55": 21.3, "C66": 36.6}, "density_g_per_cm3": 3.76, "hydrostatic_bulk_modulus_GPa": 29.2, "bulk_modulus_bounds_GPa": [29.2, 39.5], "shear_modulus_bounds_GPa": [16.6, 28.0], "universal_anisotropy_index": 3.8, "bulk_over_shear_modulus": 1.54, "young_moduli_along_x_y_z_GPa": [73.7, 42.7, 13.2], "linear_compressibilities_along_x_y_z_per_TPa": [2.37, -2.03, 33.9], "longitudinal_sound_speed_km_per_s": 4.13, "transverse_sound_speed_km_per_s": 2.43, "mean_sound_speed_km_per_s": 2.7, "debye_temperature_K": 265, "minimum_lattice_thermal_conductivity_W_per_m_K": 0.54}, "measured": ["Measured on BaMgSi (anti-PbFCl type, P4/nmm): density 3.81 g/cm³ (directly measured density).", "Measured on BaMgSi (anti-PbFCl type, P4/nmm): density 3.76 g/cm³ (from cell volume, X-ray)."], "ground_state": {"method": "r²SCAN", "program": "our DFT code", "energy_above_hull_meV_per_atom": 53, "magnetic_order": "none"}, "repeats": [{"of": "small strains", "report": ["VASP relaxed and strained the crystal again, in r²SCAN.", "Elastic constants in GPa (atoms relaxed under strains of about 1%, x along a and y in the plane of a and b): C₁₁ = 95.1, C₁₂ = 18.8, C₁₃ = 24.5, C₂₂ = 80.9, C₂₃ = 33.5, C₃₃ = 30.1, C₄₄ = 39.5, C₅₅ = 21.5, C₆₆ = 36.7.", "A polycrystal, by Hill's mean: bulk modulus 34.7 GPa, shear modulus 22.3 GPa, Young's modulus 55.2 GPa, Poisson's ratio 0.24. The crystal is so anisotropic that the mean is only a rough guide, since Reuss's and Voigt's bounds put the bulk modulus between 29.5 and 39.9 GPa and the shear modulus between 16.5 and 28.2 GPa."], "run_times": {"this_calculation": ["The learned potential PET-OMat, finite-difference Hessian to precondition DFT's relaxation, 7 runs (12 atoms): 10 to 14 s each on 4 vCPUs (AMD EPYC), summing to 88 s."]}}], "notes_on_the_results": {"notes": ["The crystal is so anisotropic that its polycrystal's moduli are only a rough guide.", "The remaining notes are on the crystal's structure and ground state.", "The crystal lies 53 meV per atom above another structure of this formula, a measured one (COD 9008329) in space group P4/nmm.", "In r²SCAN, a gap as narrow as this crystal's is often half the real one, or less."]}, "run_times": {"this_property": ["Our DFT code, r²SCAN relaxation in a fixed cell for the elastic constants, 7 runs (12 atoms, 1,008 k-points): from 39 s (2 steps) to 2.1 min (5 steps) on 16 vCPUs (AMD EPYC), summing to 11 min.", "Our DFT code, r²SCAN single point for the elastic constants (12 atoms, 1,008 k-points): 16 s on 16 vCPUs (AMD EPYC).", "Together these used 3.0 vCPU-hours."]}}